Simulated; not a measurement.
{"formula": "Ge3Se2S", "space_group": "C2/m", "property": "plasma frequency and Fermi velocity", "method": {"name": "r²SCAN", "program": "The DFT code and BoltzTraP2 26.3.1", "known_error": "In our tests on 28 metals, its plasma frequencies missed the measured ones by 13% in the median and were mostly too high, most of all in the magnets Fe and FeSn, at 1.7 and 2.6 times the measured."}, "caution": "Some of these results are doubtful; see the notes after them.", "values": {"plasma_frequency_eV": null, "rms_fermi_velocity_1e5_m_per_s": null, "resistivity_times_mean_free_path_1e-16_ohm_m2": null}, "structure": {"cell": {"a": 6.788, "b": 11.805, "c": 6.798, "beta": 109.53}, "sites": [["Ge", "4i", 0.2469, 0, 0.7544], ["Ge", "8j", 0.2504, 0.1699, 0.2622], ["Se", "2a", 0, 0, 0], ["Se", "2d", 0, 0.5, 0.5], ["Se", "4g", 0, 0.3372, 0], ["S", "4h", 0, 0.172, 0.5]], "relaxed_in": "r²SCAN", "starting_structure": "a calculated one from the Alexandria database"}, "ground_state": {"method": "r²SCAN", "program": "dft", "energy_above_hull_meV_per_atom": 128, "magnetic_order": "none"}, "notes_on_the_results": {"notes": ["BoltzTraP2 interpolated the bands from 15620 irreducible k-points. The sums over the Fermi surface are at 300 K, without spin–orbit coupling. The plasma frequency is Drude's, unscreened. All electrons are taken to have one mean free path λ, which isn't calculated. Correlations that make electrons heavier are left out. The figures below failed a check, so they are only a guide, and aren't given as values.", "The plasma frequency is 0.20 eV at 25° from c, 0.19 along b and 0.19 at 25° from the normal to the bc plane, with a root mean square of 0.19. The root-mean-square velocity is 4.86 × 10⁵ m/s.", "The resistivity times λ is 6800 × 10⁻¹⁶ Ω m² at 11° from c, 7100 along b and 7300 at 11° from the normal to the bc plane, with a harmonic mean of 7100. A product of over 999 isn't given as a value, since it is only rough, and the k-mesh's noise can make it far too low.", "With under 0.02 states per eV and atom at the Fermi level the sums are unsure, since the k-meshes may miss or misjudge such small pockets of carriers. The valence and conduction bands overlap by next to nothing, if at all, so the number of carriers depends strongly on the temperature.", "A plasma frequency under 0.2 eV may be mostly the k-mesh's noise.", "The remaining notes are on the crystal's structure and ground state.", "The ground state's bands, in r²SCAN, touch or overlap only slightly, and that functional can close a real gap."]}, "run_times": {"this_property": ["r²SCAN single point with band energies, 21 runs (12 atoms, 192 k-points): from 10 s (bands at 94 k-points) to 2.0 min (bands at 1,735 k-points) on 16 vCPUs, summing to 16 min.", "BoltzTraP2, band interpolation and Boltzmann transport, 4 runs (12 atoms, 4 bands): from 4 s (94 irreducible k-points) to 17 s (1,686 irreducible k-points) on 4 vCPUs (AMD EPYC), summing to 33 s.", "BoltzTraP2, band interpolation and Boltzmann transport, 2 runs (12 atoms, 4 bands): 47 s (4,906 irreducible k-points) and 13 min (15,620 irreducible k-points) on 32 vCPUs.", "Together these used 12 vCPU-hours."]}}